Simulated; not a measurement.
{"formula": "RbAs2F7", "space_group": "P1", "property": "Bader charges", "method": {"name": "r²SCAN, with Bader's analysis of the density", "program": "our DFT code", "known_error": "In our tests on over 100 crystals, our DFT code's and VASP's mean charges of an element differed by 0.01 e in the median, and by about 0.3 e at most, in perchlorates, where our DFT code's match a calculation with all the electrons."}, "notes": ["Sites are numbered by element in the order of the structure's list, and are given only where an element's atoms differ by 0.05 e or more.", "A Bader charge is not an oxidation state: in a salt it's usually smaller, and in an alloy it also counts how the atoms share the space.", "Our own script averages the atoms' charges, and gives any maximum of the density on a bond between two like atoms of a non-metal or metalloid to those atoms.", "The remaining notes are on the crystal's structure and ground state.", "The gap of a halide in r²SCAN is typically 25 to 35% too narrow, by our tests."], "caution": "The crystal's structure or ground state is in some doubt; see the notes after the results.", "structure": {"cell": {"a": 4.665, "b": 4.777, "c": 9.401, "alpha": 76.9, "beta": 87.75, "gamma": 62.96}, "sites": [["Rb", "1a", 0, 0, 0], ["As", "1a", 0.314, 0.4536, 0.6831], ["As", "1a", 0.4879, 0.0301, 0.3403], ["F", "1a", -0.1603, 0.0709, 0.3025], ["F", "1a", 0.2972, 0.4315, 0.8887], ["F", "1a", 0.2344, 0.3982, 0.224], ["F", "1a", 0.3998, 1.0443, 0.7347], ["F", "1a", 0.4268, 0.3734, 0.488], ["F", "1a", 0.5436, 0.8436, 0.1891], ["F", "1a", 0.7189, 0.3711, 0.7079]], "relaxed_in": "r²SCAN", "starting_structure": "a calculated one from the Alexandria database"}, "values": {"mean_charges_e": {"Rb": 0.93, "As": 2.07, "F": -0.72}, "charges_of_unlike_sites_e": {"F1": -0.71, "F2": -0.77, "F3": -0.7, "F4": -0.71, "F5": -0.75, "F6": -0.73, "F7": -0.72}, "mean_basin_volumes_Å3": {"Rb": 26.1, "As": 17.1, "F": 16.1}}, "ground_state": {"method": "r²SCAN", "program": "our DFT code", "energy_above_hull_meV_per_atom": 20, "magnetic_order": "none"}, "notes_on_the_results": {"notes": ["The basins leave out 5% of the cell, where the density is under 0.001 electrons per bohr³.", "The remaining notes are on the crystal's structure and ground state.", "The crystal's relaxation moved far from the starting structure.", "Another structure of this formula, one built by analogy with a form of KAs₂F₇, in space group P2_1/c, lies 19 meV per atom below the crystal."]}, "run_times": {"this_property": ["Our DFT code, r²SCAN single point with Bader charges (10 atoms, 224 k-points): 6 s on 16 vCPUs (AMD EPYC)."]}}